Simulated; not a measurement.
{"formula": "Ca3Al3P", "space_group": "P2_1/m", "property": "Bader charges", "method": {"name": "r²SCAN, with Bader's analysis of the density", "program": "our DFT code", "known_error": "In our tests on over 100 crystals, our DFT code's and VASP's mean charges of an element differed by 0.01 e in the median, and by about 0.3 e at most, in perchlorates, where our DFT code's match a calculation with all the electrons."}, "notes": ["Sites are numbered by element in the order of the structure's list, and are given only where an element's atoms differ by 0.05 e or more.", "A Bader charge is not an oxidation state: in a salt it's usually smaller, and in an alloy it also counts how the atoms share the space.", "Our own script averages the atoms' charges, and gives any maximum of the density on a bond between two like atoms of a non-metal or metalloid to those atoms.", "Electrons between the atoms, as in an electride, count as an atom's unless the density has a maximum there."], "values": {"mean_charges_e": {"Ca": 1.36, "Al": -0.65, "P": -2.14}, "charges_of_unlike_sites_e": {"Ca1": 1.39, "Ca2": 1.38, "Ca3": 1.32, "Al1": -0.48, "Al2": -0.68, "Al3": -0.78}, "mean_basin_volumes_Å3": {"Ca": 15.6, "Al": 27.7, "P": 41.9}}, "structure": {"cell": {"a": 7.232, "b": 4.401, "c": 11.255, "beta": 106.64}, "sites": [["Ca", "2e", 0.053, 0.25, 0.1377], ["Ca", "2e", 0.5605, 0.25, 0.1304], ["Ca", "2e", 0.5695, 0.25, 0.6452], ["Al", "2e", 0.0831, 0.25, 0.6658], ["Al", "2e", 0.1542, 0.25, 0.4345], ["Al", "2e", 0.7688, 0.25, 0.4205], ["P", "2e", 0.7151, 0.25, 0.9173]], "relaxed_in": "r²SCAN", "starting_structure": "a calculated one from the Open Quantum Materials Database"}, "ground_state": {"method": "r²SCAN", "program": "our DFT code", "energy_above_hull_meV_per_atom": 81, "magnetic_order": "none"}, "run_times": {"this_property": ["Our DFT code, r²SCAN single point with Bader charges (14 atoms, 294 k-points): 16 s on 16 vCPUs (Intel Xeon)."]}}